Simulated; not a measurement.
{"reaction": "La(OAc)3 → La(OAc)2 + OAc", "what": "Loss of OAc from tris(acetato)lanthanum as a radical, in the gas", "ligands": {"OAc": "acetato"}, "about": "Each species is calculated as one uncharged molecule in vacuum, in its lowest form found, whatever its form in a real solid, liquid or vapour. Molecules are chosen to fill series, and some have never been made.", "series": ["Loss of OAc from M(OAc)3 as a radical, in the gas", "Loss of X from LaX3 as a radical, in the gas"], "method": {"program": "The DFT code, in Gaussian basis sets, with all electrons and scalar relativity (X2C).", "structures": "Shapes, conformers and spins were searched with the learned potential OrbMol-v2. The lowest few of each spin were then relaxed in PBE0-D3(BJ), which also gave the harmonic vibrations. That used x2c-TZVPPall on C and H, and the energies' basis on other atoms.", "energies": "Single points on those structures, each with a search for lower electronic states, in x2c-TZVPPall (quadruple zeta from K on) with added diffuse functions, and with no counterpoise correction. Open shells are unrestricted, and so is a singlet where that lowers it. Each species has the spin that is lowest in ωB97M-V, which is the main method. ωB97M(2) is a double hybrid. Its second-order term can fail badly for a partly filled d shell, above all in the first row.", "CCSD(T)": "On restricted Hartree–Fock orbitals, in x2c-TZVPPall, plus MP2's change on going to x2c-QZVPPall with added diffuse functions. Hf to Hg instead have cc-pwCVTZ-PP and cc-pwCVQZ-PP, with core potentials. The valence is correlated, with any shells just under it, and the rest is frozen. It isn't extrapolated to a complete basis. Where CCSD(T)'s reference wasn't Hartree–Fock's lowest determinant, both runs of MP2 kept that reference, by maximum overlap. ", "thermal_terms": "An ideal gas at 1 bar, of rigid rotors with PBE0-D3(BJ)'s unscaled harmonic vibrations. The entropy of modes under about 100 cm⁻¹ is damped by Grimme's formula. Only one conformer counts, so entropies and free energies of floppy molecules are rough. All the methods share these terms, and the spin–orbit shift.", "charges_and_bond_orders": "Intrinsic charges and spin populations come from the DFT code's own form of intrinsic atomic orbitals, and bond orders are Wiberg–Mayer indices in similar orbitals.", "spin_orbit_coupling": "Its shift is that of self-consistent two-component PBE0, in a triple-zeta basis with spin–orbit core potentials on heavy atoms. A light degenerate radical has its first-order lowering instead, and a free F, Cl or Br atom has its hydride's shift plus that lowering (an atom's from the DFT code's built-in PBE atom)."}, "check_against_measurements": "This reaction counts as unchecked, as the check had too few cases like it. On 30 measured transition metals' bond enthalpies (nearly all to F, Cl or methyl, and none of them to Zr or Hf), ωB97M-V is off by a mean of 18 kJ/mol (4.8%), and passes the marks that were set beforehand.", "check_of_the_search": "Of 139 random reactions that were searched again, with 2.5 times the effort and other random starts, 0 of 263 species and 2 of 32 saddles came out over 4 kJ/mol lower. The largest fall in a barrier was 41 kJ/mol (13%). The reaction enthalpies moved by a mean of 0.1 kJ/mol (0.04%). That leaves out 1 whose repeat hadn't ended.", "doubts": ["Some of these results are doubtful; see the notes after them."], "products_less_reactants": {"enthalpy_at_298_K_kJ_per_mol": {"ωB97M-V": 593.4, "PBE0-D3(BJ)": 555.8, "r²SCAN-D4": 538.4, "ωB97M(2)": 581.7, "CCSD(T)": 584.6}, "agreement": "The 5 values agree on its sign. They span 55 kJ/mol, or 9% of ωB97M-V's.", "its_parts_kJ_per_mol": {"ωB97M-V electronic energy": 603.6, "spin–orbit shift": -0.3, "PBE0-D3(BJ) zero-point energy": -8.5, "heating to 298 K": -1.4}, "PBE0-D3(BJ)_entropy_at_298_K_J_per_mol_K": 180, "ωB97M-V_Gibbs_energy_at_1_bar_kJ_per_mol": {"298 K": 540, "500 K": 500, "700 K": 461}, "D3(BJ)_dispersion's_part_of_PBE0's_value_kJ_per_mol": 8.1}, "the_broken_bond_in_PBE0-D3(BJ)": {"ligand": "OAc", "binds": "by 2 of its 2 possible donor atoms", "distances_Å": {"La–O": [2.434, 2.437]}, "sum_of_those_bonds'_orders": 0.83, "ligand's_intrinsic_charge_e": -0.5, "ligand's_Bader_charge_e": -0.77, "electronic_energy_to_part_the_unrelaxed_fragments_kJ_per_mol": 589, "their_relaxation_afterwards_kJ_per_mol": {"the rest": -8, "the ligand": -15}}, "ceilings_on_the_rate": {"method": "A rough ceiling, as no path was searched: the equilibrium constant, times the rate at which the two products would rejoin if every collision of hard spheres 5 Å across did so, and at most kT/h. A barrier to rejoining, a change of spin or the need to line up makes the real rate lower, perhaps by powers of ten. It's the forward rate alone, in the high-pressure limit, so a small molecule at a reactor's pressure can be far slower, and a surface far faster. The rates aren't checked against measurements, and an error of 10 kJ/mol changes one 8-fold at 300 °C. The methods share their entropies, whose error can be tenfold too, and isn't in the spread.", "200 °C": {"log10_of_the_rate_per_s": {"ωB97M-V": -46.1, "PBE0-D3(BJ)": -41.9, "r²SCAN-D4": -40.0, "ωB97M(2)": -44.8, "CCSD(T)": -45.1}, "spread_across_methods_in_powers_of_ten": 6.1, "in_ωB97M-V": {"set_by": "the products' parting", "ΔH_kJ_per_mol": 591, "log10_of_the_prefactor_of_exp(−ΔH/RT)_per_s": 19.2}}, "300 °C": {"log10_of_the_rate_per_s": {"ωB97M-V": -34.6, "PBE0-D3(BJ)": -31.2, "r²SCAN-D4": -29.6, "ωB97M(2)": -33.5, "CCSD(T)": -33.8}, "spread_across_methods_in_powers_of_ten": 5.0, "in_ωB97M-V": {"set_by": "the products' parting", "ΔH_kJ_per_mol": 590, "log10_of_the_prefactor_of_exp(−ΔH/RT)_per_s": 19.2}}, "400 °C": {"log10_of_the_rate_per_s": {"ωB97M-V": -26.5, "PBE0-D3(BJ)": -23.6, "r²SCAN-D4": -22.2, "ωB97M(2)": -25.6, "CCSD(T)": -25.8}, "spread_across_methods_in_powers_of_ten": 4.3, "in_ωB97M-V": {"set_by": "the products' parting", "ΔH_kJ_per_mol": 589, "log10_of_the_prefactor_of_exp(−ΔH/RT)_per_s": 19.2}}}, "species": [{"species": "La(OAc)3", "name": "tris(acetato)lanthanum", "formula": "C6H9LaO6", "spin": "singlet", "starts_relaxed": {"by the learned potential": 32, "by DFT, until clearly higher": 1}, "in_PBE0-D3(BJ)": {"bonds_to_the_centre": [{"ligand": "OAc", "count": 3, "binds": "by 2 of its 2 possible donor atoms", "distances_Å": {"La–O": [2.435, 2.436]}, "sum_of_those_bonds'_orders": 0.83, "ligand's_intrinsic_charge_e": -0.5}], "angles_degrees": {"O–La–O": [54, 101, 127]}, "centre's_charge_e": {"intrinsic": 1.5, "Bader": 2.29}, "dipole_moment_D": 0.14, "highest_filled_level_eV": -8.21, "orbital_gap_eV": 7.76, "zero_point_energy_kJ_per_mol": 399.6, "entropy_at_298_K_J_per_mol_K": 561, "strongest_harmonic_infrared_bands_[cm⁻¹,km/mol]": [[278, 283], [691, 340], [1462, 243], [1508, 1055], [1590, 781]], "atoms_Å": "La 0.000 0.000 0.000; O 1.306 -1.041 -1.773; C 1.816 0.060 -2.133; C 2.808 0.088 -3.252; O 1.510 1.135 -1.537; H 2.618 -0.724 -3.950; H 3.803 -0.056 -2.826; H 2.791 1.054 -3.753; O 0.623 -1.370 1.913; C 0.926 -0.364 2.620; C 1.392 -0.560 4.027; O 0.816 0.807 2.150; H 0.511 -0.603 4.673; H 1.924 -1.504 4.123; H 2.008 0.277 4.347; O -2.225 -0.851 -0.496; C -2.743 0.305 -0.483; C -4.213 0.459 -0.715; O -2.029 1.325 -0.253; H -4.446 1.467 -1.050; H -4.726 0.281 0.233; H -4.563 -0.286 -1.426"}}, {"species": "La(OAc)2", "name": "bis(acetato)lanthanum", "formula": "C4H6LaO4", "spin": "doublet", "⟨S²⟩_in_ωB97M-V": 0.751, "starts_relaxed": {"by the learned potential": 32, "by DFT, until clearly higher": 3}, "in_PBE0-D3(BJ)": {"bonds_to_the_centre": [{"ligand": "OAc", "count": 2, "binds": "by 2 of its 2 possible donor atoms", "distances_Å": {"La–O": [2.404, 2.406]}, "sum_of_those_bonds'_orders": 0.9, "ligand's_intrinsic_charge_e": -0.48}], "angles_degrees": {"O–La–O": [54, 112, 113, 143]}, "centre's_charge_e": {"intrinsic": 0.95, "Bader": 1.57}, "centre's_intrinsic_spin_population": 0.98, "dipole_moment_D": 1.16, "highest_filled_level_eV": -3.44, "orbital_gap_eV": 2.43, "zero_point_energy_kJ_per_mol": 266.1, "entropy_at_298_K_J_per_mol_K": 456, "strongest_harmonic_infrared_bands_[cm⁻¹,km/mol]": [[684, 171], [1446, 133], [1459, 190], [1505, 638], [1562, 412]], "atoms_Å": "La 0.000 0.000 0.000; O 1.273 1.815 -0.933; C 2.097 1.027 -1.489; C 3.205 1.577 -2.324; O 2.002 -0.226 -1.312; H 3.500 0.861 -3.088; H 4.065 1.750 -1.671; H 2.916 2.529 -2.764; O -0.064 -1.562 1.828; C -0.600 -0.716 2.607; C -0.960 -1.113 4.001; O -0.801 0.475 2.218; H -0.093 -0.924 4.640; H -1.191 -2.175 4.048; H -1.788 -0.510 4.368"}}, {"species": "OAc", "name": "the neutral radical of the acetato ligand", "formula": "C2H3O2", "smiles": "CC([O])=O", "spin": "doublet", "⟨S²⟩_in_ωB97M-V": 0.757}], "notes_on_the_results": {"doubts": ["The DFT code warned of OAc in CCSD(T) (other roots, reference not lowest), so that method's value is less sure."]}, "run_times": ["search over shapes, conformers and spins, with the learned potential OrbMol-v2, 3 runs (7 to 22 atoms): 19 to 116 s each on 4 vCPUs (AMD EPYC).", "PBE0-D3(BJ) relaxations and vibrations, in the DFT code (22 atoms): 477 s on 16 vCPUs (AMD EPYC).", "single points in four functionals, with PBE0's charges and bond orders, in the DFT code (22 atoms): 202 s on 16 vCPUs (Intel Xeon).", "PBE0-D3(BJ) relaxations and vibrations, in the DFT code (15 atoms): 1,384 s on 8 vCPUs (AMD EPYC).", "single points in four functionals, with PBE0's charges and bond orders, in the DFT code (15 atoms): 629 s on 8 vCPUs (AMD EPYC).", "PBE0-D3(BJ) relaxations and vibrations, in the DFT code (7 atoms): 73 s on 4 vCPUs (AMD EPYC).", "single points in four functionals, with PBE0's charges and bond orders, in the DFT code (7 atoms): 21 s on 4 vCPUs (AMD EPYC).", "PBE0 single points without and with spin–orbit coupling, in the DFT code, 2 runs (15 to 22 atoms): 28 to 102 s each on 8 vCPUs (AMD EPYC).", "CCSD(T) in a triple-zeta basis, and MP2 in a quadruple-zeta one, in the DFT code, 2 runs (15 to 22 atoms): 38 to 74 s each on one H200.", "PBE0 single points without and with spin–orbit coupling, in the DFT code (7 atoms): 17 s on 4 vCPUs (AMD EPYC).", "CCSD(T) in a triple-zeta basis, and MP2 in a quadruple-zeta one, in the DFT code, 2 runs (7 atoms): 58 to 77 s each on 8 vCPUs (AMD EPYC, Intel Xeon).", "PBE0-D3(BJ) single points of the two unrelaxed fragments, in the DFT code (15 atoms): 32 s on 8 vCPUs (AMD EPYC)."]}